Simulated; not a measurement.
{"formula": "RbCoOs2O8", "space_group": "C2/m", "property": "magnetic ground state among collinear orders", "method": {"name": "r²SCAN+U (U = 2.3 eV on Co)", "program": "dft", "known_error": "On oxides and halides with a U in our tests, it told rightly whether a magnet has a net moment or is an antiferromagnet in 158 of 184, missed measured ordered moments by 0.3 μB on average, and gave an order to 10 of 11 that really have none. Its competing phases and elements may have used any of our builds. Put on one zero, their energies agreed within 0.13 meV per atom in nine of ten, but about one magnetic run in fifty ended in another state."}, "notes": ["The moments are spins alone, and a site's is that within a sphere whose radius is about 0.4 of its atom's shortest bond. That holds only a third to three quarters of a 4d or 5d ion's spin.", "A label such as O1 counts that element's sites, in the structure's order.", "The values with spin–orbit coupling rest on a further run, with no atom moved and the spins started along c. All the others leave it out.", "The magnetic orders were compared without spin–orbit coupling, which is strong on Os, and can change which is lowest."], "caution": "Some of these results are doubtful; see the notes after them.", "values": {"magnetic_order": "antiferromagnetic", "kind_of_order_is_decided_in_this_method": true, "net_moment_μB_per_formula_unit": 0.0, "site_moments_μB": {"Co": [2.5, -2.5], "Os": [0.45, -0.45], "O1": [0.1, -0.1], "O2": [0.14, -0.14], "O3": [0.1, -0.1]}, "with_spin_orbit": {"sizes_of_spin_moments_μB": {"Co": 2.5, "Os": 0.44}}, "without_it_on_the_same_k_points": {"sizes_of_spin_moments_μB": {"Co": 2.5, "Os": 0.45}}, "list_of_orders": [{"order": "the ground state's order (spins opposed in all of the Co–Os pairs at 3.55 Å, none of the Os–Os pairs at 4.02 Å and all at 5.04 Å)", "energy_meV_per_magnetic_atom": -67}, {"order": "Co opposed to Os (spins opposed in all of the Co–Os pairs at 3.55 Å, none of the Os–Os pairs at 4.02 Å and none at 5.04 Å)", "energy_meV_per_magnetic_atom": -66}, {"order": "spins opposed in 2/3 of the Co–Os pairs at 3.55 Å, all of the Os–Os pairs at 4.02 Å and all at 5.04 Å", "energy_meV_per_magnetic_atom": -51}, {"order": "parallel spins", "energy_meV_per_magnetic_atom": 0}]}, "structure": {"cell": {"a": 8.315, "b": 5.865, "c": 8.195, "beta": 96.24}, "sites": [["Rb", "2a", 0, 0, 0], ["Co", "2c", 0, 0, 0.5], ["Os", "4i", 0.3904, 0, 0.7028], ["O", "4i", 0.2433, 0, 0.5303], ["O", "4i", 0.3251, 0, 0.898], ["O", "8j", -0.0008, 0.2439, 0.3159]], "relaxed_in": "r²SCAN+U (U = 2.3 eV on Co)", "starting_structure": "a calculated one from the Alexandria database"}, "ground_state": {"method": "r²SCAN+U", "program": "dft", "energy_above_hull_meV_per_atom": 116}, "notes_on_the_results": {"notes": ["By their coarse meshes of k-points, the list's energies can be several meV off.", "Spins are opposed in all of the Co–Os pairs at 3.48 Å and in all at 3.54 Å. The spins form alternating (001) layers, 1.6 to 4.8 Å apart.", "This is the lowest state found from 14 collinear starts. The list's distances and energies, per Co or Os atom, are from rougher runs with fewer k-points, on the structure relaxed from parallel spins. With the two compared states relaxed and with the full k-points, this state lies 72 meV per Co or Os atom below parallel spins. The list leaves out further states, from −50 up.", "The electrons with a U may settle in several states, and this is the lowest that a search found in this cell. A run that starts from free atoms' orbitals, with high parallel spins, ends instead in another metallic state. That lies 11 meV per atom above the lowest state that a search of the orbitals finds, with both on a starting guess that a learned potential had relaxed and DFT hadn't.", "The crystal comes out as a metal with its U, which suits insulators: a U favours moments, and an order of charges or orbitals that would open a gap can be missed."]}}